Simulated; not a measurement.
{"formula": "VO2Te", "space_group": "C2/m", "property": "lattice thermal conductivity", "of": {"temperature_K": 300}, "method": {"name": "harmonic phonons by finite displacements in r²SCAN+U", "program": "Our DFT code for the forces and phonopy 4.13 for the interpolation, with our own scripts for the force constants and sums", "known_error": "In our tests of r²SCAN, 11 of 136 crystals with a measured structure had an imaginary mode, and in 7 crystals whose lowest mode was at 20i to 73i cm⁻¹, VASP's lay within 9 cm⁻¹ of it."}, "notes": ["The electrons are smeared by 0.15 eV, which weakens any anomaly that comes from the Fermi surface.", "r²SCAN can invent an imaginary mode in a magnetic metal: in our test it gave a stable ferromagnet (hcp Co) a large one, in two programs.", "The k-points can move a metal's low modes far: in our tests a denser mesh raised one by half in one metal, and made a large imaginary one real in another.", "Wavevectors q are in the reciprocal axes of the conventional cell.", "The values leave out spin–orbit coupling.", "The remaining notes are on the crystal's structure and ground state.", "r²SCAN+U can choose the wrong magnetic order, or give one to a crystal that really has none.", "With a U, an order of the d orbitals can distort a crystal far more than it really does."], "caution": "Some of these results are doubtful; see the notes after them.", "structure": {"cell": {"a": 5.717, "b": 3.081, "c": 6.745, "beta": 108.87}, "sites": [["V", "2a", 0, 0, 0], ["O", "4i", 0.3922, 0, 0.1564], ["Te", "2d", 0, 0.5, 0.5]], "relaxed_in": "r²SCAN+U (U = 1 eV on V)", "starting_structure": "a calculated one from the Alexandria database"}, "values": {"conductivity_W_per_m_K": null}, "ground_state": {"method": "r²SCAN+U", "program": "our DFT code", "energy_above_hull_meV_per_atom": 334, "magnetic_order": "ferromagnetic", "kind_of_order_is_decided_in_this_method": false}, "notes_on_the_results": {"notes": ["No conductivity was calculated, since the Boltzmann equation needs every phonon to be real.", "The imaginary modes weren't calculated again with more k-points, although too few can make one where the bands are steep.", "There are imaginary modes at 3 of the 14 wavevectors that were calculated. The lowest calculated mode is 106i cm⁻¹ at q = (3/4, 1/4, −3/4). It has 59% of its kinetic energy on O, 24% on V and 17% on Te. O moves furthest. So the crystal, as calculated, would distort at 0 K, unless zero-point motion prevents it. Heat can make such a structure stable, which harmonic phonons can't show. The interpolation between the waves goes down to 165i cm⁻¹, which may be its own error.", "Its d or f orbitals are ordered, and how its modes split depends on which of their states the search found.", "The remaining notes are on the crystal's structure and ground state.", "The crystal's relaxation began in space group R-3m with 4 atoms in the primitive cell, and didn't keep that symmetry.", "The magnetic order is undecided, since the lowest states are too close to rank with confidence.", "The crystal comes out as a metal with its U, which suits insulators: a U favours moments, and an order of charges or orbitals that would open a gap can be missed."]}, "run_times": {"this_property": ["Our DFT code, r²SCAN+U single point, 81 runs (spin-polarised): from 38 s (4 atoms, 2,688 k-points) to 6.5 min (16 atoms, 672 k-points) on 16 vCPUs, summing to 3.8 h.", "phonopy, phonon spectrum and thermal properties from given force constants (4 atoms): 1 s on 4 vCPUs (AMD EPYC).", "phonopy, phonon density of states from given force constants (4 atoms): 1 s on 4 vCPUs (AMD EPYC).", "Together these used 61 vCPU-hours."]}}